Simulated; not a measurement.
{"formula": "C8H7Co2O6P", "space_group": "Cc", "property": "one free layer's structure and bands, and the energy to peel it off the crystal", "method": {"name": "r²SCAN+rVV10, with HSE06 for the gap that is marked so", "program": "dft", "known_error": "Layers with moments or a Hubbard U are all but untested against measurement, and in our tests of r²SCAN+rVV10 on others its exfoliation energies lay within the wide scatter of measurements for three crystals and 35% under the one measurement for a fourth, the gaps of 11 monolayers were on average a fifth narrower than tunnelling spectra give on a substrate (which itself narrows them), and the ionisation energies of three dichalcogenides were within 0.15 eV of the usual values on a substrate, so that with the narrow gaps their affinities came out 0.4 to 0.6 eV too large, while wide-gap BN's ionisation energy was 1.5 eV too small. Those tests were all without HSE06."}, "notes": ["Here k is in the reciprocal vectors of the layer's cell.", "The layer's values leave out spin–orbit coupling.", "The free layer keeps the order of spins that it has within the crystal, and no other was tried.", "The shortest contact between the crystal's layers is H–H.", "The layer was relaxed with about 14 Å of vacuum between its images, keeping its symmetry, and wasn't tested for distortions or unstable vibrations. Its cell is converged to about 0.3% by its stress, with any steps made between relaxations in fixed cells.", "The space group and the ground state are the bulk crystal's, as are the sizes of the errors in the later notes, though their warnings about the method hold for the layer too.", "The remaining notes are on the crystal's structure and ground state.", "Without a U, the gap in r²SCAN+rVV10 of a compound with moments on an open d shell can be several times too narrow.", "r²SCAN+rVV10 can choose the wrong magnetic order, or give one to a crystal that really has none."], "caution": "Some of these results are doubtful; see the notes after them.", "values": {"exfoliation_energy_meV_per_Å2": 13.3, "exfoliation_energy_meV_per_atom": 11, "layer_band_gap_eV": 1.42, "layer_gap_is_direct": null, "layer_least_direct_gap_within_one_spin_eV": 1.48, "layer_least_direct_gap_at": "k = (0, 0.5)", "layer_band_gap_hse06_eV": 3.91, "layer_ionisation_energy_eV": 4.43, "layer_electron_affinity_eV": 3.01, "layer_magnetic_order": "ferrimagnetic", "layer_net_moment_μB_per_formula_unit": 0.0, "layer_thickness_between_outermost_nuclei_Å": 11.85, "layer_strain_when_freed_percent": {"least": -0.4, "greatest": 0.1}, "layer_spacing_in_the_crystal_Å": 11.88, "shortest_contact_between_layers_Å": 2.4}, "structure": {"free_layer": {"layer_group_in_its_standard_setting": "p11a", "cell": {"a": 5.284, "b": 7.318, "gamma": 92.93}, "columns": ["element", "x", "y", "height_Å", "moment_within_its_sphere_μB"], "atoms": [["Co", 0.3941, 0.5895, -0.856, -2.57], ["Co", 0.5025, 0.9981, -0.197, 2.51], ["Co", 0.0025, 0.9981, 0.197, 2.51], ["Co", 0.8941, 0.5895, 0.856, -2.57], ["H", 0.4199, 0.9979, -5.924, 0.0], ["H", 0.5599, 0.6843, -5.465, 0.0], ["H", 0.641, 0.2639, -4.846, 0.0], ["H", 0.9203, 0.6456, -3.927, 0.0], ["H", 0.0116, 0.3922, -3.841, 0.0], ["H", 0.2174, 0.2667, -2.851, 0.0], ["H", 0.7825, 0.7626, -1.439, 0.0], ["H", 0.2825, 0.7626, 1.439, 0.0], ["H", 0.7174, 0.2667, 2.851, 0.0], ["H", 0.5116, 0.3922, 3.841, 0.0], ["H", 0.4203, 0.6456, 3.927, 0.0], ["H", 0.1409, 0.2639, 4.846, 0.0], ["H", 0.06, 0.6843, 5.465, 0.0], ["H", 0.9199, 0.9979, 5.924, 0.0], ["C", 0.5787, 0.9777, -5.264, 0.0], ["C", 0.6574, 0.8026, -5.014, 0.0], ["C", 0.7028, 0.1272, -4.655, 0.0], ["C", 0.8584, 0.7805, -4.153, 0.0], ["C", 0.9047, 0.1078, -3.772, 0.0], ["C", 0.9824, 0.9296, -3.51, 0.0], ["C", 0.0205, 0.2782, -3.143, 0.0], ["C", 0.1812, 0.886, -2.514, 0.0], ["C", 0.6812, 0.886, 2.514, 0.0], ["C", 0.5205, 0.2782, 3.143, 0.0], ["C", 0.4824, 0.9296, 3.51, 0.0], ["C", 0.4047, 0.1078, 3.772, 0.0], ["C", 0.3584, 0.7805, 4.153, 0.0], ["C", 0.2029, 0.1272, 4.655, 0.0], ["C", 0.1574, 0.8026, 5.014, 0.0], ["C", 0.0787, 0.9777, 5.264, 0.0], ["P", 0.8473, 0.3411, -1.658, 0.0], ["P", 0.3473, 0.3411, 1.658, 0.0], ["O", 0.2675, 0.7301, -2.505, -0.02], ["O", 0.6078, 0.4328, -2.056, -0.03], ["O", 0.2435, 0.0107, -1.648, 0.05], ["O", 0.7851, 0.1614, -0.871, 0.08], ["O", 0.0304, 0.4648, -0.814, -0.06], ["O", 0.7216, 0.7775, -0.534, 0.0], ["O", 0.2216, 0.7775, 0.534, 0.0], ["O", 0.5304, 0.4648, 0.814, -0.06], ["O", 0.2851, 0.1614, 0.871, 0.08], ["O", 0.7435, 0.0107, 1.648, 0.05], ["O", 0.1078, 0.4328, 2.056, -0.03], ["O", 0.7674, 0.7301, 2.505, -0.02]], "relaxed_in": "r²SCAN+rVV10"}, "bulk_crystal": {"cell": {"a": 7.314, "b": 23.759, "c": 5.302, "beta": 93.14}, "sites": [["Co", "4a", 0, 0.008, 0], ["Co", "4a", 0.091, 0.4642, 0.3916], ["H", "4a", 0.1438, 0.3351, 0.9332], ["H", "4a", 0.1722, 0.2732, 0.559], ["H", "4a", 0.2525, 0.2003, 0.1148], ["H", "4a", 0.2678, 0.1209, 0.708], ["H", "4a", 0.265, 0.4395, 0.7783], ["H", "4a", 0.3888, 0.1627, 0.4988], ["H", "4a", 0.4809, 0.2566, 0.3994], ["C", "4a", 0.1042, 0.1575, 0.3948], ["C", "4a", 0.1181, 0.1928, 0.1856], ["C", "4a", 0.2773, 0.1325, 0.5105], ["C", "4a", 0.2762, 0.3262, 0.8619], ["C", "4a", 0.2925, 0.2916, 0.6548], ["C", "4a", 0.3883, 0.3944, 0.1823], ["C", "4a", 0.4282, 0.3528, 0.9813], ["C", "4a", 0.4651, 0.2824, 0.5653], ["P", "4a", 0.3428, 0.0698, 0.3421], ["O", "4a", 0.0137, 0.0692, 0.7416], ["O", "4a", 0.1637, 0.0361, 0.2821], ["O", "4a", 0.2337, 0.3948, 0.2719], ["O", "4a", 0.2797, 0.4777, 0.7193], ["O", "4a", 0.4333, 0.0861, 0.1024], ["O", "4a", 0.4681, 0.035, 0.5263]], "relaxed_in": "r²SCAN+rVV10", "starting_structure": "a measured one from the Crystallography Open Database"}}, "ground_state": {"method": "r²SCAN+rVV10", "program": "dft", "energy_above_hull_meV_per_atom": 150, "magnetic_order": "ferrimagnetic"}, "notes_on_the_results": {"notes": ["The layer's gap comes out indirect, with its valence top at k = (0, 0.5) and its conduction bottom at k = (0.5, 0), but by under 0.1 eV, too little for the method to settle.", "In HSE06, by the DFT code, at the same positions and without spin–orbit coupling, the layer's gap is 3.91 eV. The crystal's gap in HSE06 is 3.79 eV."]}, "run_times": {"this_property": ["r²SCAN+rVV10 single point, 11 runs (48 atoms, spin-polarised): from 30 s (20 k-points, cell with vacuum) to 89 s (60 k-points) on 16 vCPUs (AMD EPYC), summing to 12 min.", "r²SCAN+rVV10 relaxation in a fixed cell, 7 runs (48 atoms, spin-polarised): from 60 s (20 k-points, cell with vacuum, 7 steps) to 2.5 min (60 k-points, 8 steps) on 16 vCPUs (AMD EPYC), summing to 10 min.", "r²SCAN+rVV10 single point with band energies, 2 runs (48 atoms, 20 k-points, spin-polarised, cell with vacuum): 2.6 min (bands at 36 k-points) and 2.6 min (bands at 60 k-points) on 16 vCPUs (AMD EPYC).", "HSE06 single point with band energies (48 atoms, 8 k-points, bands at 3 k-points, spin-polarised, cell with vacuum): 2.0 min on 32 vCPUs (AMD EPYC).", "HSE06 single point with band energies (48 atoms, 15 k-points, bands at 4 k-points, spin-polarised): 2.3 min on 16 vCPUs (AMD EPYC).", "Together these used 9.2 vCPU-hours."]}}